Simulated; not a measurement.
{"formula": "Ba3ZnIn", "space_group": "Cmcm", "property": "orbital make-up of the electronic states", "method": {"name": "r²SCAN+rVV10, with Löwdin's projections of the states", "program": "our DFT code", "known_error": "In our tests on 61 crystals, our DFT code and VASP agreed within 0.05 eV on a centre and 1 point on a share nine times in ten, but another choice of orbitals often changes a share by 10 to 60% of itself, and typically moves a centre by 0.1 eV, or by 0.3 for an early metal's d and 0.7 for a metal's p."}, "notes": ["Our DFT code projects the states on free atoms' orbitals, made orthogonal by Löwdin's method, and our own script averages over energy, so counts and shares are approximate.", "A shell's centre is the mean energy of the middle 80% of its filled states, over all its element's atoms, and its marks are the means around their 10% and 90% points. Its count includes its share of the bonds, so a formally empty shell has one too.", "In our tests against measurement (in arXiv:1505.05245 and arXiv:2007.11150), r²SCAN put the d states of Zn and Cd 1.6 to 3.2 eV too high.", "Energies are from the Fermi level, and states are counted down to −17 eV. A shell may have gaps between its marks, so its centre is a mean and needn't be a level. Weight in a distant band can pull a mark far out, and the centre too.", "Densities of states are of both spins, and are converged to about 5%, except beside narrow peaks and in dips. Those at the Fermi level are averaged over about 0.1 eV, so beside a steep edge they take in its tail.", "The rest of the states lies in shells that aren't named, such as most elements' outer s, or in no orbital, as between the atoms. Most metals' empty p shells aren't projected on, so their neighbours' counts and shares take in part of that weight.", "The empty d shell of Ba is projected on for the shares, and not for the counts.", "The d shell of Ba is wide enough to take in part of the neighbours' states, so its weight at the Fermi level can be too high.", "These states are calculated without spin–orbit coupling, which would split Ba 5p and In 5p."], "structure": {"cell": {"a": 5.942, "b": 23.329, "c": 5.938}, "sites": [["Ba", "4c", 0, 0.0781, 0.25], ["Ba", "4c", 0, 0.2493, 0.25], ["Ba", "4c", 0, 0.4196, 0.25], ["Zn", "4c", 0, 0.6599, 0.25], ["In", "4c", 0, 0.8395, 0.25]], "relaxed_in": "r²SCAN+rVV10", "starting_structure": "a calculated one from the Alexandria database"}, "values": {"filled_shells": {"Ba 5p": {"electrons_per_atom": 6.0, "centre_eV": -14.25, "lower_mark_eV": -14.6, "upper_mark_eV": -13.9}, "Zn 3d": {"electrons_per_atom": 10.0, "centre_eV": -7.23, "lower_mark_eV": -7.3, "upper_mark_eV": -7.2}, "In 5s": {"electrons_per_atom": 1.7, "centre_eV": -4.98, "lower_mark_eV": -5.5, "upper_mark_eV": -3.6}, "In 5p": {"electrons_per_atom": 3.3, "centre_eV": -0.86, "lower_mark_eV": -4.2, "upper_mark_eV": -0.3}}, "states_at_the_fermi_level_per_eV_per_atom": 0.62, "mean_states_per_eV_per_atom_in_ranges_from_the_fermi_level": {"−1.5 to 0 eV": 0.86, "−0.3 to 0 eV": 0.66, "0 to 0.3 eV": 0.62, "0 to 1.5 eV": 0.98}, "shares_at_the_fermi_level_percent": {"Ba 5d": 59, "In 5p": 23, "In 5s": 1, "the rest": 18}, "states_at_the_fermi_level_per_eV_per_atom_of_its_element": {"Ba 5d": 0.6, "Zn 3d": 0.005, "In 5s": 0.02, "In 5p": 0.71}}, "ground_state": {"method": "r²SCAN+rVV10", "program": "our DFT code", "energy_above_hull_meV_per_atom": 37, "magnetic_order": "none"}, "notes_on_the_results": {"notes": ["Within 1.5 eV of the Fermi level the density of states, per eV and atom and averaged over about 0.1 eV, is highest (1.75) at +1.20 eV. It stays above half of that from +1.02 to +1.43 eV. Within 1.5 eV of the Fermi level it is lowest (0.34) at the lower end of that range."]}, "run_times": {"this_property": ["Our DFT code, r²SCAN+rVV10 single point with density of states, 2 runs (10 atoms, 6×6×6 k-mesh, 1,584-point k-mesh for the density of states): 70 to 92 s each on 16 vCPUs (AMD EPYC).", "Of these, the runs added for the analysis of the shells (methods run: r²SCAN+rVV10) used 25 vCPU-minutes.", "Of these, the runs added for the analysis of the Fermi level (methods run: r²SCAN+rVV10) used 19 vCPU-minutes.", "A calculation may also rest on runs that weren't added for it."]}}